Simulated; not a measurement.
{"formula": "Li4UO5", "space_group": "I4/m", "property": "point defect", "of": {"defect": "U vacancy"}, "method": {"name": "r²SCAN supercell at one k-point, searched from several starting structures in PBEsol, corrected for its size, and set against HSE06's band edges", "program": "VASP 6.6.1, with our DFT code for the band edges and the permittivity, our DFT code for the search for higher spins, and pydefect 0.10.1 for the correction"}, "notes": ["Charges from +2 to −6 were calculated, in a supercell of 80 atoms whose images lie 9.5 Å apart. There, at one mean-value k-point, away from Γ, VASP relaxed 63 defect structures with PBEsol, and then, with r²SCAN, the best at each charge that the defect held. A relaxation stops, often at its first step in the second functional, once it is predicted to gain under 4 meV more in the first or 8 meV in the second, and that gain is counted. One that runs out of steps may have up to 50 meV left. The size correction (after Kumagai and Oba) uses a static permittivity of 13 to 22 by axis.", "The remaining notes are on the crystal's structure and ground state.", "Where empty 5f levels set the gap, that in r²SCAN can be far narrower than a hybrid functional's, and we haven't tested it against measurement.", "With spin–orbit coupling a gap in r²SCAN is usually too narrow, so it needn't be nearer the real one than the gap without."], "caution": "Some of these results are doubtful; see the notes after them.", "structure": {"cell": {"a": 6.689, "c": 4.44}, "sites": [["Li", "8h", 0.1854, 0.4191, 0], ["U", "2a", 0, 0, 0], ["O", "2b", 0, 0, 0.5], ["O", "8h", 0.0868, 0.7112, 0]], "relaxed_in": "r²SCAN", "starting_structure": "a calculated one from the Materials Project"}, "values": {"host_band_gap_eV": 4.03, "stable_charges": null, "transition_levels": [{"charges": "+2/+1", "above_valence_band_eV": null, "below_conduction_band_eV": null}, {"charges": "+1/0", "above_valence_band_eV": 1.57, "below_conduction_band_eV": 2.46}, {"charges": "0/-1", "above_valence_band_eV": 1.89, "below_conduction_band_eV": 2.14}, {"charges": "-1/-2", "above_valence_band_eV": 2.4, "below_conduction_band_eV": 1.63}, {"charges": "-2/-3", "above_valence_band_eV": null, "below_conduction_band_eV": null}, {"charges": "-3/-4", "above_valence_band_eV": null, "below_conduction_band_eV": null}, {"charges": "-4/-5", "above_valence_band_eV": null, "below_conduction_band_eV": null}, {"charges": "-5/-6", "above_valence_band_eV": 3.72, "below_conduction_band_eV": 0.31}], "formation_energy_with_fermi_level_at_valence_band_top_eV": {"+2": null, "+1": 4.96, "0": 6.53, "-1": 8.42, "-2": 10.83, "-3": 13.51, "-4": 16.69, "-5": null, "-6": null}, "formation_energy_with_fermi_level_in_mid_gap_eV": 6.41, "growth_for_these_energies": {"favours_the_defect": "most", "chemical_potentials_from_elements_at_0_K_eV": {"U": -11.28}, "in_equilibrium_with": ["O₂ gas at 1000 K and 1 bar", "solid Li₆UO₆ from the Materials Project"]}, "opposite_growth": {"chemical_potentials_from_elements_at_0_K_eV": {"U": -5.82}, "in_equilibrium_with": ["solid Li₆UO₆ from the Materials Project", "solid Li₃UO₄ from the Materials Project"], "adds_to_formation_energy_eV": 5.46}, "unpaired_electrons": {"+2": 4, "+1": 1, "0": 0, "-1": 1, "-2": 0, "-3": 1, "-4": null, "-5": null, "-6": null}, "capture_of_a_carrier": {"charge_before": 0, "captures": "electron", "zero_phonon_line_eV": 2.14, "relaxation_energy_eV": null, "mean_phonon_energy_meV": null, "huang_rhys_factor": null, "classical_barrier_to_nonradiative_capture_eV": null, "emission_peak_if_radiative_eV": null, "emission_width_at_300_K_eV": null}}, "ground_state": {"method": "r²SCAN", "program": "our DFT code", "energy_above_hull_meV_per_atom": 0, "magnetic_order": "none"}, "notes_on_the_results": {"notes": ["Aligned by the mean electrostatic potential, HSE06's valence-band top lies 0.79 eV below r²SCAN's, and its conduction-band bottom 0.89 eV above r²SCAN's, whose gap is 2.36 eV with the supercell's settings. These values leave out spin–orbit coupling, which narrows the ground state's gap by 0.42 eV. Unless it is said below, a deep level stays put while those edges move, so its depth changes by that edge's shift.", "At a charge of −6, its 6 nearest O (at first 2.02 to 2.22 Å away) move about 0.2 Å outwards. At a charge of −5, with one unpaired electron and 84% of the atoms' spin on four O, its 6 nearest O (at first 2.02 to 2.22 Å away) move about 0.2 Å outwards. At a charge of −4, its 6 nearest O (at first 2.02 to 2.22 Å away) move by up to 0.3 Å outwards and 0.5 Å inwards, and two O have formed a bond of 1.53 Å. At a charge of −3, with one unpaired electron and 90% of the atoms' spin on four O, its 6 nearest O (at first 2.02 to 2.22 Å away) move by up to 0.2 Å outwards and 0.6 Å inwards, and two O have formed a bond of 1.42 Å. At a charge of −2, one O atom nearby moves 2.5 Å, into the empty site, and then has 2 O at 1.49 Å.", "Where a closed shell's last filled and first empty orbitals lay close in energy and were at least partly localised, our DFT code relaxed it in r²SCAN both without spin and as a triplet. For the charge of +2, where they lay 0.04 eV apart, the triplet was then relaxed in VASP too, and there it lies 0.41 eV lower than the closed shell, and so takes its place. The same test on that triplet gave a quintet, which was then relaxed in VASP too, and there it lies 0.20 eV lower than the triplet, and so takes its place. For the charge of −4, where they lay 0.88 eV apart, the triplet puts an electron into the conduction band, and so isn't counted as a state of the defect; its total energy is 0.74 eV higher than the closed shell's. For the charge of −6, where they lay 0.81 eV apart, the triplet puts an electron into the conduction band, and so isn't counted as a state of the defect; its total energy is 0.87 eV higher than the closed shell's. At a charge of −4 the search had itself found a lower triplet, from another structure. No state with opposed spins and no net moment was sought.", "At a charge of 0 the defect can capture an electron from the conduction-band bottom, which frees 2.14 eV. The energy that the atoms then give to phonons is uncertain, since before they move the captured carrier may lie partly in a band, so it isn't given, and nor is what follows from it. Any error in HSE06's gap passes into these energies. The electron is taken from its band's edge, though by this method it first traps itself in this crystal, by 0.80 eV, which would lower the zero-phonon line by as much.", "At a charge of 0 at least one starting structure didn't settle, or rearranged the whole cell, and is left out. At a charge of −4 or above, the vacancy's holes can bond the anions around it in many ways. So further starting structures brought those anions together, or moved one towards the empty site. The most promising new structures, if any, were also relaxed in r²SCAN, and count where it finds them clearly lower. A still lower one isn't ruled out. The spin isn't settled, since with two unpaired electrons the charge of −4 lies only about 0.03 eV higher than with none. Much of the conduction-band bottom lies on U, whose 5f levels r²SCAN misplaces, so the defect's levels are less sure than usual. At a charge of −6 the correction for the cell's size is 8.0 eV. It takes the charge as a point, and hasn't been tested here at so high a charge, so what rests on that state is less sure than usual.", "This method gives each carrier all of its band edge's move from r²SCAN to HSE06, or none of it, though a carrier may really take a part. Carriers that several atoms near the defect share are given none, which may leave the calculated state too low at a charge of +2 and +1. So the energy at a charge of +2 turns on that, and isn't settled. That leaves the list of stable charges and the level (+2/+1) unsettled.", "These numbers aren't settled, and are only for information. With the Fermi level at the valence-band top, the formation energy came out at 4.10 eV at a charge of +2. Counted from the valence-band top, the runs put the level (+2/+1) at 0.86 eV.", "O₂ is taken as no richer than at 1000 K and 1 bar, and all else is at 0 K. With the Fermi level near enough to the conduction-band bottom its energy is below zero, so it would form until it had pushed the Fermi level back.", "The size correction reaches 8.0 eV, so the energy at a charge of −3, −4, −5 and −6 is less sure. The level (−5/−6) lies inside r²SCAN's own conduction band, and would leave the gap if it moved with that edge to HSE06's. By this method, the last electron at a charge of −4, −5 and −6 is bound hardly more deeply, if at all, than one that traps itself in the perfect crystal, which gains 0.80 eV with its self-interaction avoided. So it may belong or pass to the host, and those charges may not be stable. The charge −4 is stable by only 0.05 eV, which is within this method's error, so it may not be stable at all. Its structure at a charge of +2, +1, 0 and −1 isn't described here, and may differ by bonds that are broken or made. Each charge's spin was chosen at a k-point that splits degenerate levels, and in PBEsol unless another came close there or a triplet was run as above, so a higher one may be the true one. Only the nearest neighbours are listed, so longer bonds may be left out. HSE06 often makes so wide a gap too narrow, by a few tenths of an eV or, in the widest, by over 2 eV, so levels may lie further from one edge or both than is given, and one just inside the true gap may be missed. The edges' error also passes into the formation energies of charged states, and of those with a shallow or localised carrier.", "Separate calculations, on this crystal or similar ones, suggest that, at a charge of −5 or −6, the vacancy may have a lower structure than this search found, in which an atom of another element has left its own site for the empty one. So the values that this is estimated to change most aren't given, and others may be off by some tenths of an eV. The other values and notes are for the structures that were found, which may persist behind a barrier that wasn't calculated.", "The remaining notes are on the crystal's structure and ground state.", "Learned potentials relaxed some other structures of this formula and put them higher, and DFT didn't calculate them, so one may still be lower."], "on_the_method": {"known_error": "This sort of defect wasn't checked systematically, but donors' levels deeper than 0.1 eV were 0.4 eV from measured ones on average, and anion vacancies' 0.6 eV; formation energies were 0.5 eV off for Schottky and Frenkel pairs, nearly all in halides, and a like calculation of neutral oxygen vacancies was 0.8 eV off."}}, "run_times": {"this_property": ["Our DFT code, r²SCAN single point (10 atoms, 96 k-points): 4 s on 4 vCPUs (AMD EPYC).", "Our DFT code, HSE06 single point with band energies (10 atoms, 5×5×5 k-mesh, bands at 5 k-points): 42 s on 16 vCPUs (AMD EPYC).", "Our DFT code, r²SCAN single point with band energies (10 atoms, 7×7×7 k-mesh, bands at 4 k-points): 9 s on 4 vCPUs (AMD EPYC).", "Our DFT code, r²SCAN DFPT Γ-point phonons, permittivity and Born charges with their ground state (10 atoms, 160 k-points, 640-point k-mesh for the field's response in a reduced basis, 1,024-point k-mesh for the sum of the electric susceptibility): 1.9 min on 16 vCPUs (AMD EPYC).", "pydefect, finite-size charge corrections, 85 runs: 2 to 4 s each on 4 vCPUs, summing to 3.2 min.", "Our DFT code, r²SCAN relaxation of a supercell's atoms, to compare its spins, 8 runs (79 atoms, 1 k-point): from 18 s (1 step) to 16 min (spin-polarised, 13 steps) on 4 vCPUs (Intel Xeon), summing to 34 min.", "Its runs, timed or not, include those on the perfect crystal, and any on an element, but not those behind its hull of competing phases."]}}